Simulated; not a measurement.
{"formula": "Ce11Sn10", "space_group": "I4/mmm", "property": "a calculation that gave no result", "of": {"calculation": "relaxation and ground state"}, "method": {"name": "r²SCAN", "program": "dft"}, "structure": {"cell": {"a": 12.122, "c": 18.088}, "sites": [["Ce", "4e", 0, 0, 0.3375], ["Ce", "8h", 0.1765, 0.1765, 0], ["Ce", "16n", 0, 0.2508, 0.1903], ["Ce", "16n", 0, 0.326, 0.3972], ["Sn", "4d", 0, 0.5, 0.25], ["Sn", "4e", 0, 0, 0.1073], ["Sn", "8h", 0.376, 0.376, 0], ["Sn", "8i", 0.3623, 0, 0], ["Sn", "16m", 0.2087, 0.2087, 0.3211]], "relaxed_in": null, "starting_structure": "a calculated one from the Open Quantum Materials Database"}, "notes_on_the_results": {"notes": ["It was stopped before it finished."]}, "run_times": {"relaxation_and_ground_state": ["The learned potential PET-MAD, first guess at the structure, which DFT may not use (42 atoms): 14 s on 4 vCPUs (AMD EPYC).", "r²SCAN single point, with its SCF unconverged (42 atoms, 2×2×2 k-mesh, spin-polarised): 39 min on 4 vCPUs (Intel Xeon).", "r²SCAN single point, with its SCF unconverged, 14 runs (spin-polarised, light settings): from 21 min (42 atoms, 3×3×3 k-mesh) to 2.6 h (84 atoms, 16 k-points) on 16 vCPUs, summing to 11 h.", "r²SCAN single point, 29 runs (42 atoms, spin-polarised): from 5.2 min to 2.3 h (both of those: 3×3×3 k-mesh, light settings) on 16 vCPUs, summing to 19 h.", "r²SCAN single point, 5 runs (spin-polarised): from 21 min (42 atoms, 32 k-points, light settings) to 89 min (42 atoms, 3×3×3 k-mesh, light settings) on 32 vCPUs (Intel Xeon), summing to 5.4 h.", "r²SCAN relaxation, with its SCF unconverged, 4 runs (42 atoms, spin-polarised): from 12 min (16 k-points) to 20 min (75 k-points) on 16 vCPUs, summing to 69 min.", "r²SCAN relaxation, 3 runs (42 atoms, spin-polarised): from 84 min (3×3×3 k-mesh, 7 steps) to 3.7 h (45 k-points, 8 steps) on 32 vCPUs (Intel Xeon), summing to 6.6 h.", "r²SCAN single point, stopped by an error (42 atoms, 75 k-points, spin-polarised): 20 min on 16 vCPUs (Intel Xeon).", "r²SCAN single point, 13 runs (42 atoms, 3×3×3 k-mesh, light settings): from 13 s to 38 min (spin-polarised) on 16 vCPUs, summing to 3.5 h.", "Together these used 930 vCPU-hours."]}}